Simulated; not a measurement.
{"formula": "Rb3CmAt6", "space_group": "C2", "property": "relaxed structure and formation energy", "method": {"name": "r²SCAN+rVV10", "program": "dft", "known_error": "On compounds of Pa to Cm in our tests, with or without rVV10, it missed over 50 measured formation enthalpies by 0.07 to 0.08 eV per atom and 147 volumes by 2.2% on average."}, "notes": ["DFT took every step of the relaxation. No distortion of lower symmetry was looked for, except any that an order of spins or orbitals brings, so the crystal may be unstable against one.", "The values with spin–orbit coupling rest on a further run, with no atom moved and the spins started along c. All the others leave it out. With Pa to Cm we haven't tested the coupling's effect on the formation energy against measurement, and it can differ much between functionals and between programs.", "The hull is built from a list of measured and predicted phases of these elements, in the same method. Most of those were relaxed by a learned potential and then loosely by DFT, which in a few left the potential's cell as it was.", "The density takes Cm's mass number as 247.", "A label such as Rb1 counts that element's sites, in the structure's order.", "Nearly all the compounds of At and Cm from which the hull is built are copies of like elements' compounds, so a missing competing phase is likelier than usual.", "Spin–orbit coupling, left out unless a result names it, is strong in At. In our r²SCAN tests it raised four astatides' formation energies by 0.2 eV per At atom, lowered KAtF₄'s by as much, and narrowed the astatides' gaps by up to 0.9 eV.", "The gap in r²SCAN+rVV10 is typically 20 to 30% too narrow, by our tests.", "With spin–orbit coupling a gap in r²SCAN+rVV10 is usually too narrow, so it needn't be nearer the real one than the gap without.", "r²SCAN+rVV10 can choose the wrong magnetic order, or give one to a crystal that really has none."], "caution": "Some of these results are doubtful; see the notes after them.", "structure": {"cell": {"a": 9.01, "b": 15.253, "c": 8.5, "beta": 111.73}, "sites": [["Rb", "2a", 0, 0, 0], ["Rb", "2a", 0, 0.3287, 0], ["Rb", "2b", 0, 0.8493, 0.5], ["Cm", "2a", 0, 0.6635, 0], ["At", "4c", 0.2014, 0.6609, 0.7602], ["At", "4c", 0.2337, 0.8084, 0.2372], ["At", "4c", 0.2284, 0.5194, 0.2435]], "relaxed_in": "r²SCAN+rVV10", "before_relaxation": {"source": "a guess, made by putting other elements into another crystal's structure, with its cell estimated from like compounds, by learned potentials and a fit to DFT's volumes", "space_group": "C2", "cell": {"a": 8.923, "b": 15.168, "c": 8.687, "beta": 110.94}, "sites": [["Rb", "2a", 0, 0, 0], ["Rb", "2a", 0, 0.3238, 0], ["Rb", "2b", 0, 0.8409, 0.5], ["Cm", "2a", 0, 0.6579, 0], ["At", "4c", 0.2015, 0.6615, 0.7805], ["At", "4c", 0.214, 0.8024, 0.2173], ["At", "4c", 0.2206, 0.5148, 0.2178]]}}, "values": {"formation_energy_eV_per_atom": -1.372, "energy_above_hull_meV_per_atom": 62, "band_gap_eV": 2.56, "gap_is_direct": false, "least_direct_gap_eV": 2.73, "density_g_per_cm3": 5.4, "volume_Å3_per_atom": 54.26, "magnetic_order": "ferromagnetic", "kind_of_order_is_decided_in_this_method": false, "net_moment_μB_per_formula_unit": 7.0, "formation_energy_with_spin_orbit_eV_per_atom": -1.244, "band_gap_with_spin_orbit_eV": 1.72, "dimensions_of_bonding": 3, "is_polar": true, "nearest_neighbours_Å": {"Cm–At": 3.19, "Rb–At": 3.65}, "neighbours": {"Rb1 and Rb2": "6 At at 3.65 to 3.76 Å [RbAt₆ octahedron, angles 76 to 98°]", "Rb3": "6 At (2 at 3.65, 2 at 3.67 and 2 at 3.68 Å) [RbAt₆ octahedron, angles 76 to 100°]", "Cm": "6 At (4 at 3.19 and 2 at 3.20 Å) [CmAt₆ octahedron]", "At1, At2 and At3": "1 Cm at 3.19 to 3.20 Å and 3 Rb at 3.65 to 3.76 Å"}, "lowest_mixture_of_other_formulas": [{"formula": "Rb2CmAt5", "space_group": "Pnma", "share_of_atoms": 0.8, "formation_energy_eV_per_atom": -1.415, "structure_is_by_analogy": true}, {"formula": "RbAt", "space_group": "Pm-3m", "share_of_atoms": 0.2, "formation_energy_eV_per_atom": -1.516, "structure_is_by_analogy": true}], "energy_above_that_mixture_meV_per_atom": 62}, "notes_on_the_results": {"notes": ["The formation energy is relative to bcc Rb, antiferromagnetic distorted double hcp Cm and solid At₂ (a calculated form, as the solid has never been made).", "Another structure of this formula, one built by analogy with a form of Rb₃SmI₆, in space group P2_1/c, lies 35 meV per atom below the crystal. That structure has a formation energy of −1.407 eV per atom and 49.2 Å³ per atom, and is listed with 20 atoms in its primitive cell. On its own mesh of k-points, that structure's gap is 2.5 eV in r²SCAN+rVV10 (a full calculation may find another magnetic order, and a gap that differs by about 1 eV).", "The relaxed crystal is itself among the listed phases, one built by analogy with a form of Na₃GdI₆.", "Astatine and curium have no stable isotopes, so this crystal is radioactive.", "The magnetic order is undecided, since the lowest states are too close to rank with confidence. The spins lie 8.5 Å or more apart and hardly couple, so they would be paramagnetic at all but the lowest temperatures.", "The gap depends on the order: in r²SCAN+rVV10 and on the same k-points, another state, with opposed spins and no net moment, has a gap that is 0.08 eV wider.", "The band gap runs from the top of the valence bands at Γ in the majority spin to the bottom of the conduction bands at the zone-boundary point k = (0.5, 0.5, −0.5) in the other. The least direct gap within one spin lies at the zone-boundary point k = (0.5, 0.5, −0.5). Here k is in the reciprocal axes of the conventional cell."]}, "run_times": {"relaxation_and_ground_state": ["r²SCAN+rVV10 single point, 6 runs (10 atoms, spin-polarised): from 79 s (16 k-points, light settings) to 3.9 min (3×3×3 k-mesh) on 4 vCPUs (Intel Xeon), summing to 12 min.", "r²SCAN+rVV10 single point, 5 runs (20 atoms, spin-polarised, light settings): from 30 s (9 k-points) to 46 s (8 k-points) on 16 vCPUs, summing to 3.0 min.", "r²SCAN+rVV10 relaxation, unconverged (10 atoms, 3×3×3 k-mesh, spin-polarised, 31 steps): 15 min on 16 vCPUs (Intel Xeon).", "r²SCAN+rVV10 relaxation, 4 runs (spin-polarised, 2 steps): from 86 s (10 atoms, 3×3×3 k-mesh) to 7.5 min (20 atoms, 40 k-points) on 16 vCPUs (Intel Xeon), summing to 15 min.", "r²SCAN+rVV10 single point with band energies, 3 runs (10 atoms, spin-polarised): from 65 s (18 k-points, bands at 15 k-points) to 4.0 min (80 k-points, bands at 77 k-points) on 16 vCPUs (Intel Xeon), summing to 7.8 min.", "r²SCAN+rVV10+SOC single point with band energies, 2 runs (10 atoms, 18 k-points): 5.0 min (bands at 15 k-points) and 12 min (with a search for the band edges over many further k-points) on 16 vCPUs.", "Together these used 16 vCPU-hours."]}}